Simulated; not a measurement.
{"formula": "Ag2ZnAuF6", "space_group": "P-1", "property": "Bader charges", "method": {"name": "r²SCAN, with Bader's analysis of the density", "program": "our DFT code", "known_error": "In our tests on over 100 crystals, our DFT code's and VASP's mean charges of an element differed by 0.01 e in the median, and by about 0.3 e at most, in perchlorates, where our DFT code's match a calculation with all the electrons."}, "notes": ["Sites are numbered by element in the order of the structure's list, and are given only where an element's atoms differ by 0.05 e or more.", "A Bader charge is not an oxidation state: in a salt it's usually smaller, and in an alloy it also counts how the atoms share the space.", "Our own script averages the atoms' charges, and gives any maximum of the density on a bond between two like atoms of a non-metal or metalloid to those atoms.", "The values leave out spin–orbit coupling.", "The remaining notes are on the crystal's structure and ground state.", "r²SCAN can choose the wrong magnetic order, or give one to a crystal that really has none."], "caution": "The crystal's structure or ground state is in some doubt; see the notes after the results.", "structure": {"cell": {"a": 5.18, "b": 5.426, "c": 5.809, "alpha": 62.75, "beta": 71.72, "gamma": 88.35}, "sites": [["Ag", "2i", 0.2959, 0.7001, 0.523], ["Zn", "1a", 0, 0, 0], ["Au", "1e", 0.5, 0.5, 0], ["F", "2i", 0.1063, 0.6012, 0.1896], ["F", "2i", 0.2664, 0.0888, 0.6436], ["F", "2i", 0.2835, 0.1303, 0.1119]], "relaxed_in": "r²SCAN", "starting_structure": "a calculated one from the Alexandria database"}, "values": {"mean_charges_e": {"Ag": 0.78, "Zn": 1.52, "Au": 1.1, "F": -0.7}, "charges_of_unlike_sites_e": {"F1": -0.68, "F2": -0.74, "F3": -0.67}, "mean_basin_volumes_Å3": {"Ag": 18.1, "Zn": 8.3, "Au": 17.9, "F": 12.3}}, "ground_state": {"method": "r²SCAN", "program": "our DFT code", "energy_above_hull_meV_per_atom": 80, "magnetic_order": "antiferromagnetic"}, "notes_on_the_results": {"notes": ["The remaining notes are on the crystal's structure and ground state.", "Without a U, the gap in r²SCAN of a compound with moments on an open d shell can be several times too narrow."]}, "run_times": {"this_property": ["Our DFT code, r²SCAN single point with Bader charges (20 atoms, 168 k-points, spin-polarised): 69 s on 16 vCPUs (AMD EPYC)."]}}